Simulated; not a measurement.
{"series": "Atoms on a site of W, in monolayer WS₂", "what_changes": "what is put in", "about": "These values are gathered from the members' own records, and the series may have further members that aren't given here. A pair of members is compared in the methods that have both. The methods disagree on it if two put it in opposite orders, each by more than any stated margin, and it's otherwise too close to tell if one is within that margin. Signs are counted likewise. A percentage is null where the mean size is within the margin. Agreement between methods doesn't show that they're right.", "quantities": [{"quantity": "the neutral defect's formation energy, with every element from its own phase, in eV", "methods_and_checks": ["Plane-wave DFT, of single defects or pairs in free-standing monolayers, in cells of 72 to 252 sites at Γ, with no spin–orbit coupling. Each charge's lowest shape and spin was searched for, and charged cells are corrected to a lone defect. HSE06, r²SCAN+rVV10 and rev-vdW-DF2 are relaxed on their own lattices. The screened hybrid, whose exact exchange follows the sheet's screening, is a single point on HSE06's structure. X_Y is X on a site of Y, v a vacancy, ad an adatom and i an interstitial. The levels missed their lab check, by about 15% of the gap against 12 that were measured on substrates, and ordered those no better than chance. HSE06's type of doping was right in 24 of 26 cases. No formation energy was checked against a measurement."], "members": [{"member": "v_W", "note": "The defect overlaps its images, so this value depends on the cell's size. In r²SCAN+rVV10 it moves by +0.13 eV from Γ to the zone's boundary.", "HSE06": 7.45, "r²SCAN+rVV10": 6.78, "rev-vdW-DF2": 6.47}, {"member": "Li_W", "HSE06": 4.63, "r²SCAN+rVV10": 4.04, "rev-vdW-DF2": 3.94}, {"member": "Be_W", "HSE06": 4.84, "r²SCAN+rVV10": 4.44, "rev-vdW-DF2": 4.34}, {"member": "B_W", "HSE06": 5.69, "r²SCAN+rVV10": 5.3, "rev-vdW-DF2": 5.09}, {"member": "C_W", "note": "At the charge 0, r²SCAN+rVV10 has another shape or spin than HSE06, and rev-vdW-DF2 starts from that.", "HSE06": 8.29, "r²SCAN+rVV10": 7.89, "rev-vdW-DF2": 7.52}, {"member": "N_W", "HSE06": 8.64, "r²SCAN+rVV10": 7.88, "rev-vdW-DF2": 7.58}, {"member": "Na_W", "HSE06": 5.82, "r²SCAN+rVV10": 5.03, "rev-vdW-DF2": 5.05}, {"member": "Mg_W", "HSE06": 3.74, "r²SCAN+rVV10": 3.17, "rev-vdW-DF2": 3.24}, {"member": "Al_W", "HSE06": 3.28, "r²SCAN+rVV10": 3.0, "rev-vdW-DF2": 3.1}, {"member": "Si_W", "HSE06": 4.43, "r²SCAN+rVV10": 4.16, "rev-vdW-DF2": 4.18}, {"member": "P_W", "HSE06": 5.68, "r²SCAN+rVV10": 5.33, "rev-vdW-DF2": 5.12}, {"member": "S_W", "HSE06": 6.94, "r²SCAN+rVV10": 6.32, "rev-vdW-DF2": 5.91}, {"member": "K_W", "note": "The defect overlaps its images, so this value depends on the cell's size. In r²SCAN+rVV10 it moves by +0.12 eV from Γ to the zone's boundary.", "HSE06": 7.89, "r²SCAN+rVV10": 6.97, "rev-vdW-DF2": 6.8}, {"member": "Ca_W", "HSE06": 3.36, "r²SCAN+rVV10": 2.61, "rev-vdW-DF2": 2.62}, {"member": "Sc_W", "HSE06": 0.39, "r²SCAN+rVV10": 0.0, "rev-vdW-DF2": 0.19}, {"member": "Ti_W", "HSE06": -0.25, "r²SCAN+rVV10": -0.48, "rev-vdW-DF2": -0.3}, {"member": "V_W", "note": "Its reservoir is a metal that HSE06 suits poorly.", "HSE06": 0.04, "r²SCAN+rVV10": -0.05, "rev-vdW-DF2": 0.07}, {"member": "Cr_W", "note": "Its reservoir is a metal that HSE06 suits poorly.", "HSE06": 1.64, "r²SCAN+rVV10": 0.88, "rev-vdW-DF2": 0.56}, {"member": "Mn_W", "note": "Its reservoir is a metal that HSE06 suits poorly.", "HSE06": 2.8, "r²SCAN+rVV10": 1.98, "rev-vdW-DF2": 1.81}, {"member": "Fe_W", "note": "Its reservoir is a metal that HSE06 suits poorly.", "HSE06": 3.4, "r²SCAN+rVV10": 3.3, "rev-vdW-DF2": 3.03}, {"member": "Co_W", "note": "Its reservoir is a metal that HSE06 suits poorly.", "HSE06": 4.09, "r²SCAN+rVV10": 3.9, "rev-vdW-DF2": 3.94}, {"member": "Ni_W", "note": "Its reservoir is a metal that HSE06 suits poorly. At the charge 0, r²SCAN+rVV10 has another shape or spin than HSE06, and rev-vdW-DF2 starts from that.", "HSE06": 4.77, "r²SCAN+rVV10": 4.44, "rev-vdW-DF2": 4.35}, {"member": "Cu_W", "HSE06": 6.19, "r²SCAN+rVV10": 5.71, "rev-vdW-DF2": 5.6}, {"member": "Zn_W", "note": "At the charge 0, r²SCAN+rVV10 has another shape or spin than HSE06, and rev-vdW-DF2 starts from that.", "HSE06": 5.48, "r²SCAN+rVV10": 5.06, "rev-vdW-DF2": 5.09}, {"member": "Ga_W", "HSE06": 4.94, "r²SCAN+rVV10": 4.61, "rev-vdW-DF2": 4.75}, {"member": "Ge_W", "HSE06": 5.71, "r²SCAN+rVV10": 5.38, "rev-vdW-DF2": 5.16}, {"member": "As_W", "HSE06": 6.0, "r²SCAN+rVV10": 5.63, "rev-vdW-DF2": 5.38}, {"member": "Sr_W", "HSE06": 4.7, "r²SCAN+rVV10": 3.94, "rev-vdW-DF2": 3.93}, {"member": "Y_W", "HSE06": 1.12, "r²SCAN+rVV10": 0.68, "rev-vdW-DF2": 0.85}, {"member": "Zr_W", "HSE06": -0.39, "r²SCAN+rVV10": -0.64, "rev-vdW-DF2": -0.43}, {"member": "Nb_W", "HSE06": -0.55, "r²SCAN+rVV10": -0.63, "rev-vdW-DF2": -0.48}, {"member": "Mo_W", "HSE06": -0.2, "r²SCAN+rVV10": -0.25, "rev-vdW-DF2": -0.21}, {"member": "Ru_W", "note": "Its reservoir is a metal that HSE06 suits poorly.", "HSE06": 2.75, "r²SCAN+rVV10": 2.91, "rev-vdW-DF2": 2.85}, {"member": "Rh_W", "note": "Its reservoir is a metal that HSE06 suits poorly.", "HSE06": 3.72, "r²SCAN+rVV10": 3.79, "rev-vdW-DF2": 3.76}, {"member": "Pd_W", "note": "Its reservoir is a metal that HSE06 suits poorly.", "HSE06": 5.14, "r²SCAN+rVV10": 4.93, "rev-vdW-DF2": 4.78}, {"member": "Ag_W", "HSE06": 7.11, "r²SCAN+rVV10": 6.57, "rev-vdW-DF2": 6.39}, {"member": "Cd_W", "HSE06": 6.3, "r²SCAN+rVV10": 5.69, "rev-vdW-DF2": 5.75}, {"member": "In_W", "HSE06": 5.57, "r²SCAN+rVV10": 5.04, "rev-vdW-DF2": 5.32}, {"member": "Sn_W", "note": "At the charge 0, r²SCAN+rVV10 has another shape or spin than HSE06, and rev-vdW-DF2 starts from that.", "HSE06": 5.74, "r²SCAN+rVV10": 5.31, "rev-vdW-DF2": 5.38}, {"member": "Sb_W", "HSE06": 6.28, "r²SCAN+rVV10": 5.9, "rev-vdW-DF2": 5.74}, {"member": "Ba_W", "note": "At the charge 0 the same atoms were 2.1 eV lower as another defect, in HSE06, which isn't counted.", "HSE06": 6.1, "r²SCAN+rVV10": 5.38, "rev-vdW-DF2": 5.29}, {"member": "La_W", "HSE06": 2.74, "r²SCAN+rVV10": 2.33, "rev-vdW-DF2": 2.44}, {"member": "Lu_W", "HSE06": 0.96, "r²SCAN+rVV10": 0.38, "rev-vdW-DF2": 0.67}, {"member": "Hf_W", "HSE06": -0.29, "r²SCAN+rVV10": -0.6, "rev-vdW-DF2": -0.35}, {"member": "Ta_W", "HSE06": -0.5, "r²SCAN+rVV10": -0.57, "rev-vdW-DF2": -0.42}, {"member": "Os_W", "note": "Its reservoir is a metal that HSE06 suits poorly.", "HSE06": 3.27, "r²SCAN+rVV10": 3.37, "rev-vdW-DF2": 3.28}, {"member": "Ir_W", "note": "Its reservoir is a metal that HSE06 suits poorly.", "HSE06": 4.19, "r²SCAN+rVV10": 4.21, "rev-vdW-DF2": 4.15}, {"member": "Au_W", "HSE06": 7.38, "r²SCAN+rVV10": 6.95, "rev-vdW-DF2": 6.68}, {"member": "Hg_W", "HSE06": 7.6, "r²SCAN+rVV10": 7.23, "rev-vdW-DF2": 7.16}, {"member": "Tl_W", "note": "At the charge 0 the same atoms were 0.9 eV lower as another defect, in HSE06, which isn't counted.", "HSE06": 7.56, "r²SCAN+rVV10": 7.05, "rev-vdW-DF2": 7.15}, {"member": "Pb_W", "note": "At the charge 0 the same atoms were 0.6 eV lower as another defect, in HSE06, which isn't counted.", "HSE06": 7.41, "r²SCAN+rVV10": 6.85, "rev-vdW-DF2": 6.8}, {"member": "Bi_W", "HSE06": 6.95, "r²SCAN+rVV10": 6.46, "rev-vdW-DF2": 6.22}], "agreement": {"margin": 0.1, "all methods": {"on_each_member's_sign": {"agree": 50, "disagree": 0, "too_close_to_tell": 2}, "on_each_pair's_order": {"agree": 1239, "disagree": 19, "too_close_to_tell": 68}}, "r²SCAN+rVV10 against HSE06": {"on_each_member's_sign": {"agree": 50, "disagree": 0, "too_close_to_tell": 2}, "on_each_pair's_order": {"agree": 1256, "disagree": 11, "too_close_to_tell": 59}, "mean_difference": -0.403, "mean_absolute_difference_as_percent_of_the_mean_size": 9.4, "mean_absolute_difference_in_changes_between_members_as_percent_of_their_mean_size": 9.5}, "rev-vdW-DF2 against HSE06": {"on_each_member's_sign": {"agree": 51, "disagree": 0, "too_close_to_tell": 1}, "on_each_pair's_order": {"agree": 1253, "disagree": 15, "too_close_to_tell": 58}, "mean_difference": -0.447, "mean_absolute_difference_as_percent_of_the_mean_size": 10.4, "mean_absolute_difference_in_changes_between_members_as_percent_of_their_mean_size": 13.0}}}, {"quantity": "the (+1/0) level, in eV above the middle of each method's own gap", "methods_and_checks": ["Plane-wave DFT, of single defects or pairs in free-standing monolayers, in cells of 72 to 252 sites at Γ, with no spin–orbit coupling. Each charge's lowest shape and spin was searched for, and charged cells are corrected to a lone defect. HSE06, r²SCAN+rVV10 and rev-vdW-DF2 are relaxed on their own lattices. The screened hybrid, whose exact exchange follows the sheet's screening, is a single point on HSE06's structure. X_Y is X on a site of Y, v a vacancy, ad an adatom and i an interstitial. The levels missed their lab check, by about 15% of the gap against 12 that were measured on substrates, and ordered those no better than chance. HSE06's type of doping was right in 24 of 26 cases. No formation energy was checked against a measurement."], "members": [{"member": "v_W", "note": "HSE06's gap is 2.36 eV.", "HSE06": -1.23, "screened hybrid": -1.19, "r²SCAN+rVV10": -1.16, "rev-vdW-DF2": -1.14}, {"member": "Li_W", "note": "HSE06's gap is 2.36 eV.", "HSE06": -0.93, "screened hybrid": -0.91, "r²SCAN+rVV10": -0.88, "rev-vdW-DF2": -0.86}, {"member": "Be_W", "note": "HSE06's gap is 2.36 eV.", "HSE06": -0.96, "screened hybrid": -0.91, "r²SCAN+rVV10": -0.86, "rev-vdW-DF2": -0.87}, {"member": "B_W", "note": "HSE06's gap is 2.36 eV.", "HSE06": -0.95, "screened hybrid": -0.93, "r²SCAN+rVV10": -0.95, "rev-vdW-DF2": -0.91}, {"member": "C_W", "note": "HSE06's gap is 2.36 eV. At the charge 0, r²SCAN+rVV10 has another shape or spin than HSE06, and rev-vdW-DF2 starts from that.", "HSE06": -0.91, "screened hybrid": -0.83, "r²SCAN+rVV10": -0.88, "rev-vdW-DF2": -0.94}, {"member": "N_W", "note": "HSE06's gap is 2.36 eV.", "HSE06": -1.11, "screened hybrid": -1.01, "r²SCAN+rVV10": -1.0, "rev-vdW-DF2": -0.95}, {"member": "Na_W", "note": "HSE06's gap is 2.36 eV.", "HSE06": -0.95, "screened hybrid": -0.93, "r²SCAN+rVV10": -0.9, "rev-vdW-DF2": -0.89}, {"member": "Mg_W", "note": "HSE06's gap is 2.36 eV.", "HSE06": -1.01, "screened hybrid": -0.99, "r²SCAN+rVV10": -0.97, "rev-vdW-DF2": -0.95}, {"member": "Al_W", "note": "HSE06's gap is 2.36 eV.", "HSE06": -1.12, "screened hybrid": -1.09, "r²SCAN+rVV10": -1.04, "rev-vdW-DF2": -0.99}, {"member": "Si_W", "note": "HSE06's gap is 2.36 eV.", "HSE06": -1.09, "screened hybrid": -1.05, "r²SCAN+rVV10": -1.01, "rev-vdW-DF2": -0.97}, {"member": "P_W", "note": "HSE06's gap is 2.36 eV.", "HSE06": -0.96, "screened hybrid": -0.93, "r²SCAN+rVV10": -0.93, "rev-vdW-DF2": -0.99}, {"member": "S_W", "note": "HSE06's gap is 2.36 eV.", "HSE06": -0.95, "screened hybrid": -0.94, "r²SCAN+rVV10": -0.94, "rev-vdW-DF2": -0.99}, {"member": "K_W", "note": "HSE06's gap is 2.36 eV. At the charge +1 the same atoms were 1.8 eV lower as another defect, in r²SCAN+rVV10's rough search, which isn't counted.", "HSE06": -0.92, "screened hybrid": -0.91, "r²SCAN+rVV10": -0.89, "rev-vdW-DF2": -0.88}, {"member": "Ca_W", "note": "HSE06's gap is 2.36 eV. The defect overlaps its images, so this value depends on the cell's size. In r²SCAN+rVV10 it moves by -0.13 eV from Γ to the zone's boundary.", "HSE06": -1.14, "screened hybrid": -1.11, "r²SCAN+rVV10": -1.07, "rev-vdW-DF2": -1.04}, {"member": "Sc_W", "note": "HSE06's gap is 2.36 eV. At the charge +1, r²SCAN+rVV10 has another shape or spin than HSE06, and rev-vdW-DF2 starts from that.", "HSE06": -1.21, "screened hybrid": -1.19, "r²SCAN+rVV10": -1.12, "rev-vdW-DF2": -1.09}, {"member": "Ti_W", "note": "HSE06's gap is 2.36 eV. The defect overlaps its images, so this value depends on the cell's size. In r²SCAN+rVV10 it moves by -0.17 eV from Γ to the zone's boundary.", "HSE06": -1.27, "screened hybrid": -1.24, "r²SCAN+rVV10": -1.16, "rev-vdW-DF2": -1.18}, {"member": "V_W", "note": "HSE06's gap is 2.36 eV. The defect overlaps its images, so this value depends on the cell's size. In r²SCAN+rVV10 it moves by -0.14 eV from Γ to the zone's boundary. At the charge +1, r²SCAN+rVV10 has another shape or spin than HSE06, and rev-vdW-DF2 starts from that. At the charge +1 the carrier is lower when spread over the cell in r²SCAN+rVV10, where a higher state that holds it is counted.", "HSE06": -1.33, "screened hybrid": -1.31, "r²SCAN+rVV10": -1.3, "rev-vdW-DF2": -1.22}, {"member": "Cr_W", "note": "HSE06's gap is 2.36 eV.", "HSE06": -1.36, "screened hybrid": -1.37, "r²SCAN+rVV10": -1.3}, {"member": "Mn_W", "note": "HSE06's gap is 2.36 eV.", "HSE06": -0.69, "screened hybrid": -0.49, "r²SCAN+rVV10": -0.5, "rev-vdW-DF2": -0.32}, {"member": "Fe_W", "note": "HSE06's gap is 2.36 eV.", "HSE06": -1.16, "screened hybrid": -0.91, "r²SCAN+rVV10": -0.72, "rev-vdW-DF2": -0.42}, {"member": "Co_W", "note": "HSE06's gap is 2.36 eV.", "HSE06": -0.81, "screened hybrid": -0.76, "r²SCAN+rVV10": -0.72, "rev-vdW-DF2": -0.66}, {"member": "Ni_W", "note": "HSE06's gap is 2.36 eV. At the charge +1, r²SCAN+rVV10 has another shape or spin than HSE06, and rev-vdW-DF2 starts from that. At the charge 0, r²SCAN+rVV10 has another shape or spin than HSE06, and rev-vdW-DF2 starts from that.", "HSE06": -0.84, "screened hybrid": -0.8, "r²SCAN+rVV10": -0.77, "rev-vdW-DF2": -0.79}, {"member": "Cu_W", "note": "HSE06's gap is 2.36 eV.", "HSE06": -0.81, "screened hybrid": -0.79, "r²SCAN+rVV10": -0.77, "rev-vdW-DF2": -0.76}, {"member": "Zn_W", "note": "HSE06's gap is 2.36 eV. At the charge 0, r²SCAN+rVV10 has another shape or spin than HSE06, and rev-vdW-DF2 starts from that.", "HSE06": -0.92, "screened hybrid": -0.9, "r²SCAN+rVV10": -0.87, "rev-vdW-DF2": -0.86}, {"member": "Ga_W", "note": "HSE06's gap is 2.36 eV.", "HSE06": -1.09, "screened hybrid": -1.06, "r²SCAN+rVV10": -1.02, "rev-vdW-DF2": -0.97}, {"member": "Ge_W", "note": "HSE06's gap is 2.36 eV. At the charge +1, r²SCAN+rVV10 has another shape or spin than HSE06, and rev-vdW-DF2 starts from that.", "HSE06": -0.94, "screened hybrid": -0.91, "r²SCAN+rVV10": -0.91, "rev-vdW-DF2": -0.96}, {"member": "As_W", "note": "HSE06's gap is 2.36 eV.", "HSE06": -1.02, "screened hybrid": -0.99, "r²SCAN+rVV10": -0.95, "rev-vdW-DF2": -0.94}, {"member": "Sr_W", "note": "HSE06's gap is 2.36 eV.", "HSE06": -1.1, "screened hybrid": -1.07, "r²SCAN+rVV10": -1.04, "rev-vdW-DF2": -1.0}, {"member": "Y_W", "note": "HSE06's gap is 2.36 eV.", "HSE06": -1.22, "screened hybrid": -1.2, "r²SCAN+rVV10": -1.12, "rev-vdW-DF2": -1.1}, {"member": "Zr_W", "note": "HSE06's gap is 2.36 eV. The defect overlaps its images, so this value depends on the cell's size. In r²SCAN+rVV10 it moves by -0.17 eV from Γ to the zone's boundary.", "HSE06": -1.29, "screened hybrid": -1.25, "r²SCAN+rVV10": -1.18}, {"member": "Nb_W", "note": "HSE06's gap is 2.36 eV. The defect overlaps its images, so this value depends on the cell's size. In r²SCAN+rVV10 it moves by -0.14 eV from Γ to the zone's boundary.", "HSE06": -1.43, "screened hybrid": -1.39, "r²SCAN+rVV10": -1.26}, {"member": "Mo_W", "note": "No such level was found in or near the gap."}, {"member": "Ru_W", "note": "HSE06's gap is 2.36 eV.", "HSE06": -0.36, "screened hybrid": -0.29, "r²SCAN+rVV10": -0.28, "rev-vdW-DF2": -0.34}, {"member": "Rh_W", "note": "HSE06's gap is 2.36 eV.", "HSE06": -0.6, "screened hybrid": -0.57, "r²SCAN+rVV10": -0.56, "rev-vdW-DF2": -0.54}, {"member": "Pd_W", "note": "HSE06's gap is 2.36 eV.", "HSE06": -0.69, "screened hybrid": -0.68, "r²SCAN+rVV10": -0.67, "rev-vdW-DF2": -0.71}, {"member": "Ag_W", "note": "HSE06's gap is 2.36 eV.", "HSE06": -0.72, "screened hybrid": -0.7, "r²SCAN+rVV10": -0.68, "rev-vdW-DF2": -0.68}, {"member": "Cd_W", "note": "HSE06's gap is 2.36 eV.", "HSE06": -0.88, "screened hybrid": -0.86, "r²SCAN+rVV10": -0.86, "rev-vdW-DF2": -0.85}, {"member": "In_W", "note": "HSE06's gap is 2.36 eV. At the charge +1, r²SCAN+rVV10 has another shape or spin than HSE06, and rev-vdW-DF2 starts from that.", "HSE06": -1.0, "screened hybrid": -0.99, "r²SCAN+rVV10": -0.94, "rev-vdW-DF2": -0.88}, {"member": "Sn_W", "note": "HSE06's gap is 2.36 eV. At the charge 0, r²SCAN+rVV10 has another shape or spin than HSE06, and rev-vdW-DF2 starts from that.", "HSE06": -0.87, "screened hybrid": -0.85, "r²SCAN+rVV10": -0.84, "rev-vdW-DF2": -0.88}, {"member": "Sb_W", "note": "HSE06's gap is 2.36 eV.", "HSE06": -1.03, "screened hybrid": -1.0, "r²SCAN+rVV10": -1.0, "rev-vdW-DF2": -1.0}, {"member": "Ba_W", "note": "HSE06's gap is 2.36 eV. At the charge +1 the same atoms were 2.3 eV lower as another defect, in HSE06, which isn't counted. At the charge 0 the same atoms were 2.1 eV lower as another defect, in HSE06, which isn't counted.", "HSE06": -0.87, "screened hybrid": -0.84, "r²SCAN+rVV10": -0.83, "rev-vdW-DF2": -0.82}, {"member": "La_W", "note": "HSE06's gap is 2.36 eV.", "HSE06": -1.16, "screened hybrid": -1.12, "r²SCAN+rVV10": -1.06, "rev-vdW-DF2": -1.03}, {"member": "Lu_W", "note": "HSE06's gap is 2.36 eV. At the charge +1, r²SCAN+rVV10 has another shape or spin than HSE06, and rev-vdW-DF2 starts from that.", "HSE06": -1.22, "screened hybrid": -1.2, "r²SCAN+rVV10": -1.12, "rev-vdW-DF2": -1.09}, {"member": "Hf_W", "note": "HSE06's gap is 2.36 eV. The defect overlaps its images, so this value depends on the cell's size. In r²SCAN+rVV10 it moves by -0.15 eV from Γ to the zone's boundary.", "HSE06": -1.27, "screened hybrid": -1.24, "r²SCAN+rVV10": -1.18}, {"member": "Ta_W", "note": "HSE06's gap is 2.36 eV. The defect overlaps its images, so this value depends on the cell's size. In r²SCAN+rVV10 it moves by -0.12 eV from Γ to the zone's boundary.", "HSE06": -1.43, "screened hybrid": -1.39, "r²SCAN+rVV10": -1.26}, {"member": "Os_W", "note": "HSE06's gap is 2.36 eV.", "HSE06": -0.27, "screened hybrid": -0.2, "r²SCAN+rVV10": -0.2, "rev-vdW-DF2": -0.27}, {"member": "Ir_W", "note": "HSE06's gap is 2.36 eV.", "HSE06": -0.41, "screened hybrid": -0.44, "r²SCAN+rVV10": -0.46, "rev-vdW-DF2": -0.4}, {"member": "Au_W", "note": "HSE06's gap is 2.36 eV.", "HSE06": -0.62, "screened hybrid": -0.6, "r²SCAN+rVV10": -0.59, "rev-vdW-DF2": -0.59}, {"member": "Hg_W", "note": "HSE06's gap is 2.36 eV.", "HSE06": -0.76, "screened hybrid": -0.74, "r²SCAN+rVV10": -0.72, "rev-vdW-DF2": -0.7}, {"member": "Tl_W", "note": "HSE06's gap is 2.36 eV. At the charge 0 the same atoms were 0.9 eV lower as another defect, in HSE06, which isn't counted.", "HSE06": -0.95, "screened hybrid": -0.93, "r²SCAN+rVV10": -0.9, "rev-vdW-DF2": -0.81}, {"member": "Pb_W", "note": "HSE06's gap is 2.36 eV. At the charge 0 the same atoms were 0.6 eV lower as another defect, in HSE06, which isn't counted.", "HSE06": -0.84, "screened hybrid": -0.81, "r²SCAN+rVV10": -0.83, "rev-vdW-DF2": -0.91}, {"member": "Bi_W", "note": "HSE06's gap is 2.36 eV.", "HSE06": -1.0, "screened hybrid": -0.97, "r²SCAN+rVV10": -0.95, "rev-vdW-DF2": -0.98}], "agreement": {"margin": 0.1, "all methods": {"on_each_member's_sign": {"agree": 51, "disagree": 0}, "on_each_pair's_order": {"agree": 808, "disagree": 28, "too_close_to_tell": 439}}, "screened hybrid against HSE06": {"on_each_member's_sign": {"agree": 51, "disagree": 0}, "on_each_pair's_order": {"agree": 933, "disagree": 0, "too_close_to_tell": 342}, "mean_difference": 0.0371, "mean_absolute_difference_as_percent_of_the_mean_size": 4.0, "mean_absolute_difference_in_changes_between_members_as_percent_of_their_mean_size": 11.9}, "r²SCAN+rVV10 against HSE06": {"on_each_member's_sign": {"agree": 51, "disagree": 0}, "on_each_pair's_order": {"agree": 889, "disagree": 20, "too_close_to_tell": 366}, "mean_difference": 0.0696, "mean_absolute_difference_as_percent_of_the_mean_size": 7.3, "mean_absolute_difference_in_changes_between_members_as_percent_of_their_mean_size": 21.1}, "rev-vdW-DF2 against HSE06": {"on_each_member's_sign": {"agree": 46, "disagree": 0}, "on_each_pair's_order": {"agree": 614, "disagree": 28, "too_close_to_tell": 393}, "mean_difference": 0.082, "mean_absolute_difference_as_percent_of_the_mean_size": 9.8, "mean_absolute_difference_in_changes_between_members_as_percent_of_their_mean_size": 40.2}}}, {"quantity": "the (0/-1) level, in eV above the middle of each method's own gap", "methods_and_checks": ["Plane-wave DFT, of single defects or pairs in free-standing monolayers, in cells of 72 to 252 sites at Γ, with no spin–orbit coupling. Each charge's lowest shape and spin was searched for, and charged cells are corrected to a lone defect. HSE06, r²SCAN+rVV10 and rev-vdW-DF2 are relaxed on their own lattices. The screened hybrid, whose exact exchange follows the sheet's screening, is a single point on HSE06's structure. X_Y is X on a site of Y, v a vacancy, ad an adatom and i an interstitial. The levels missed their lab check, by about 15% of the gap against 12 that were measured on substrates, and ordered those no better than chance. HSE06's type of doping was right in 24 of 26 cases. No formation energy was checked against a measurement."], "members": [{"member": "v_W", "note": "HSE06's gap is 2.36 eV.", "HSE06": 0.09, "screened hybrid": 0.12, "r²SCAN+rVV10": 0.13, "rev-vdW-DF2": 0.15}, {"member": "Li_W", "note": "HSE06's gap is 2.36 eV.", "HSE06": 0.04, "screened hybrid": 0.05, "r²SCAN+rVV10": 0.05, "rev-vdW-DF2": 0.07}, {"member": "Be_W", "note": "HSE06's gap is 2.36 eV. At the charge -1, r²SCAN+rVV10 has another shape or spin than HSE06, and rev-vdW-DF2 starts from that.", "HSE06": 0.14, "screened hybrid": 0.16, "r²SCAN+rVV10": 0.16, "rev-vdW-DF2": 0.1}, {"member": "B_W", "note": "HSE06's gap is 2.36 eV.", "HSE06": 0.02, "screened hybrid": 0.06, "r²SCAN+rVV10": 0.09, "rev-vdW-DF2": 0.05}, {"member": "C_W", "note": "HSE06's gap is 2.36 eV. At the charge 0, r²SCAN+rVV10 has another shape or spin than HSE06, and rev-vdW-DF2 starts from that.", "HSE06": 0.12, "screened hybrid": 0.15, "r²SCAN+rVV10": 0.27, "rev-vdW-DF2": 0.26}, {"member": "N_W", "note": "HSE06's gap is 2.36 eV.", "HSE06": -0.09, "screened hybrid": -0.07, "r²SCAN+rVV10": -0.08, "rev-vdW-DF2": -0.13}, {"member": "Na_W", "note": "HSE06's gap is 2.36 eV.", "HSE06": -0.01, "screened hybrid": 0.01, "r²SCAN+rVV10": 0.01, "rev-vdW-DF2": 0.03}, {"member": "Mg_W", "note": "HSE06's gap is 2.36 eV.", "HSE06": -0.02, "screened hybrid": 0.0, "r²SCAN+rVV10": 0.03, "rev-vdW-DF2": 0.02}, {"member": "Al_W", "note": "HSE06's gap is 2.36 eV. At the charge -1, r²SCAN+rVV10 has another shape or spin than HSE06, and rev-vdW-DF2 starts from that.", "HSE06": 0.08, "screened hybrid": 0.09, "r²SCAN+rVV10": 0.09, "rev-vdW-DF2": 0.02}, {"member": "Si_W", "note": "HSE06's gap is 2.36 eV.", "HSE06": 0.1, "screened hybrid": 0.14, "r²SCAN+rVV10": 0.14, "rev-vdW-DF2": 0.06}, {"member": "P_W", "note": "HSE06's gap is 2.36 eV.", "HSE06": 0.01, "screened hybrid": 0.05, "r²SCAN+rVV10": 0.05, "rev-vdW-DF2": 0.0}, {"member": "S_W", "note": "HSE06's gap is 2.36 eV.", "HSE06": 0.44, "screened hybrid": 0.45, "r²SCAN+rVV10": 0.48, "rev-vdW-DF2": 0.47}, {"member": "K_W", "note": "HSE06's gap is 2.36 eV.", "HSE06": -0.09, "screened hybrid": -0.07, "r²SCAN+rVV10": -0.05, "rev-vdW-DF2": -0.02}, {"member": "Ca_W", "note": "HSE06's gap is 2.36 eV.", "HSE06": -0.08, "screened hybrid": -0.08, "r²SCAN+rVV10": -0.06, "rev-vdW-DF2": -0.1}, {"member": "Sc_W", "note": "HSE06's gap is 2.36 eV.", "HSE06": -0.19, "screened hybrid": -0.18, "r²SCAN+rVV10": -0.19, "rev-vdW-DF2": -0.24}, {"member": "Ti_W", "note": "HSE06's gap is 2.36 eV.", "HSE06": -0.32, "screened hybrid": -0.3, "r²SCAN+rVV10": -0.28, "rev-vdW-DF2": -0.29}, {"member": "V_W", "note": "HSE06's gap is 2.36 eV. In r²SCAN+rVV10 with spin–orbit coupling a carrier spreads over the cell, unlike in HSE06.", "HSE06": -0.42, "screened hybrid": -0.41, "r²SCAN+rVV10": -0.36, "rev-vdW-DF2": -0.41}, {"member": "Cr_W", "note": "HSE06's gap is 2.36 eV.", "HSE06": 0.61, "screened hybrid": 0.7, "r²SCAN+rVV10": 0.78, "rev-vdW-DF2": 0.97}, {"member": "Mn_W", "note": "HSE06's gap is 2.36 eV.", "HSE06": 0.42, "screened hybrid": 0.45, "r²SCAN+rVV10": 0.52, "rev-vdW-DF2": 0.66}, {"member": "Fe_W", "note": "HSE06's gap is 2.36 eV.", "HSE06": 0.27, "screened hybrid": 0.32, "r²SCAN+rVV10": 0.33, "rev-vdW-DF2": 0.64}, {"member": "Co_W", "note": "HSE06's gap is 2.36 eV.", "HSE06": 0.22, "screened hybrid": 0.26, "r²SCAN+rVV10": 0.29, "rev-vdW-DF2": 0.35}, {"member": "Ni_W", "note": "HSE06's gap is 2.36 eV. At the charge 0, r²SCAN+rVV10 has another shape or spin than HSE06, and rev-vdW-DF2 starts from that. At the charge -1, r²SCAN+rVV10 has another shape or spin than HSE06, and rev-vdW-DF2 starts from that.", "HSE06": 0.16, "screened hybrid": 0.2, "r²SCAN+rVV10": 0.37, "rev-vdW-DF2": 0.35}, {"member": "Cu_W", "note": "HSE06's gap is 2.36 eV.", "HSE06": 0.16, "screened hybrid": 0.18, "r²SCAN+rVV10": 0.23, "rev-vdW-DF2": 0.39}, {"member": "Zn_W", "note": "HSE06's gap is 2.36 eV. At the charge 0, r²SCAN+rVV10 has another shape or spin than HSE06, and rev-vdW-DF2 starts from that.", "HSE06": 0.05, "screened hybrid": 0.07, "r²SCAN+rVV10": 0.09, "rev-vdW-DF2": 0.16}, {"member": "Ga_W", "note": "HSE06's gap is 2.36 eV.", "HSE06": 0.15, "screened hybrid": 0.17, "r²SCAN+rVV10": 0.17, "rev-vdW-DF2": 0.1}, {"member": "Ge_W", "note": "HSE06's gap is 2.36 eV.", "HSE06": -0.03, "screened hybrid": 0.0, "r²SCAN+rVV10": 0.01, "rev-vdW-DF2": -0.01}, {"member": "As_W", "note": "HSE06's gap is 2.36 eV.", "HSE06": 0.06, "screened hybrid": 0.08, "r²SCAN+rVV10": 0.07, "rev-vdW-DF2": 0.01}, {"member": "Sr_W", "note": "HSE06's gap is 2.36 eV.", "HSE06": -0.07, "screened hybrid": -0.06, "r²SCAN+rVV10": -0.04, "rev-vdW-DF2": -0.09}, {"member": "Y_W", "note": "HSE06's gap is 2.36 eV.", "HSE06": -0.2, "screened hybrid": -0.19, "r²SCAN+rVV10": -0.21, "rev-vdW-DF2": -0.26}, {"member": "Zr_W", "note": "HSE06's gap is 2.36 eV.", "HSE06": -0.36, "screened hybrid": -0.33, "r²SCAN+rVV10": -0.3, "rev-vdW-DF2": -0.31}, {"member": "Nb_W", "note": "HSE06's gap is 2.36 eV. In r²SCAN+rVV10 with spin–orbit coupling a carrier spreads over the cell, unlike in HSE06.", "HSE06": -0.57, "screened hybrid": -0.53, "r²SCAN+rVV10": -0.45, "rev-vdW-DF2": -0.45}, {"member": "Mo_W", "note": "No such level was found in or near the gap."}, {"member": "Ru_W", "note": "HSE06's gap is 2.36 eV.", "HSE06": 0.99, "screened hybrid": 1.0, "r²SCAN+rVV10": 0.96, "rev-vdW-DF2": 0.95}, {"member": "Rh_W", "note": "HSE06's gap is 2.36 eV.", "HSE06": 0.43, "screened hybrid": 0.46, "r²SCAN+rVV10": 0.45, "rev-vdW-DF2": 0.37}, {"member": "Pd_W", "note": "HSE06's gap is 2.36 eV.", "HSE06": 0.44, "screened hybrid": 0.46, "r²SCAN+rVV10": 0.44, "rev-vdW-DF2": 0.44}, {"member": "Ag_W", "note": "HSE06's gap is 2.36 eV. At the charge -1, r²SCAN+rVV10 has another shape or spin than HSE06, and rev-vdW-DF2 starts from that.", "HSE06": 0.35, "screened hybrid": 0.36, "r²SCAN+rVV10": 0.34, "rev-vdW-DF2": 0.25}, {"member": "Cd_W", "note": "HSE06's gap is 2.36 eV.", "HSE06": 0.13, "screened hybrid": 0.15, "r²SCAN+rVV10": 0.18, "rev-vdW-DF2": 0.16}, {"member": "In_W", "note": "HSE06's gap is 2.36 eV.", "HSE06": 0.16, "screened hybrid": 0.17, "r²SCAN+rVV10": 0.15, "rev-vdW-DF2": 0.07}, {"member": "Sn_W", "note": "HSE06's gap is 2.36 eV. At the charge 0, r²SCAN+rVV10 has another shape or spin than HSE06, and rev-vdW-DF2 starts from that.", "HSE06": 0.07, "screened hybrid": 0.09, "r²SCAN+rVV10": 0.09, "rev-vdW-DF2": 0.02}, {"member": "Sb_W", "note": "HSE06's gap is 2.36 eV.", "HSE06": -0.12, "screened hybrid": -0.08, "r²SCAN+rVV10": -0.06, "rev-vdW-DF2": -0.08}, {"member": "Ba_W", "note": "HSE06's gap is 2.36 eV. At the charge 0 the same atoms were 2.1 eV lower as another defect, in HSE06, which isn't counted.", "HSE06": 0.12, "screened hybrid": 0.15, "r²SCAN+rVV10": 0.16, "rev-vdW-DF2": 0.11}, {"member": "La_W", "note": "HSE06's gap is 2.36 eV.", "HSE06": -0.1, "screened hybrid": -0.08, "r²SCAN+rVV10": -0.1, "rev-vdW-DF2": -0.21}, {"member": "Lu_W", "note": "HSE06's gap is 2.36 eV.", "HSE06": -0.19, "screened hybrid": -0.18, "r²SCAN+rVV10": -0.2, "rev-vdW-DF2": -0.25}, {"member": "Hf_W", "note": "HSE06's gap is 2.36 eV.", "HSE06": -0.33, "screened hybrid": -0.31, "r²SCAN+rVV10": -0.27, "rev-vdW-DF2": -0.29}, {"member": "Ta_W", "note": "HSE06's gap is 2.36 eV. In r²SCAN+rVV10 with spin–orbit coupling a carrier spreads over the cell, unlike in HSE06.", "HSE06": -0.55, "screened hybrid": -0.51, "r²SCAN+rVV10": -0.44, "rev-vdW-DF2": -0.44}, {"member": "Os_W", "note": "HSE06's gap is 2.36 eV.", "HSE06": 1.18, "screened hybrid": 1.17, "r²SCAN+rVV10": 1.1, "rev-vdW-DF2": 1.07}, {"member": "Ir_W", "note": "HSE06's gap is 2.36 eV.", "HSE06": 0.43, "screened hybrid": 0.46, "r²SCAN+rVV10": 0.45, "rev-vdW-DF2": 0.37}, {"member": "Au_W", "note": "HSE06's gap is 2.36 eV.", "HSE06": 0.39, "screened hybrid": 0.41, "r²SCAN+rVV10": 0.38, "rev-vdW-DF2": 0.29}, {"member": "Hg_W", "note": "HSE06's gap is 2.36 eV.", "HSE06": 0.2, "screened hybrid": 0.21, "r²SCAN+rVV10": 0.22, "rev-vdW-DF2": 0.22}, {"member": "Tl_W", "note": "HSE06's gap is 2.36 eV. At the charge 0 the same atoms were 0.9 eV lower as another defect, in HSE06, which isn't counted.", "HSE06": 0.26, "screened hybrid": 0.28, "r²SCAN+rVV10": 0.26, "rev-vdW-DF2": 0.14}, {"member": "Pb_W", "note": "HSE06's gap is 2.36 eV. At the charge 0 the same atoms were 0.6 eV lower as another defect, in HSE06, which isn't counted.", "HSE06": 0.07, "screened hybrid": 0.09, "r²SCAN+rVV10": 0.08, "rev-vdW-DF2": 0.02}, {"member": "Bi_W", "note": "HSE06's gap is 2.36 eV.", "HSE06": -0.03, "screened hybrid": -0.01, "r²SCAN+rVV10": -0.02, "rev-vdW-DF2": -0.07}], "agreement": {"margin": 0.1, "all methods": {"on_each_member's_sign": {"agree": 28, "disagree": 0, "too_close_to_tell": 23}, "on_each_pair's_order": {"agree": 887, "disagree": 7, "too_close_to_tell": 381}}, "screened hybrid against HSE06": {"on_each_member's_sign": {"agree": 31, "disagree": 0, "too_close_to_tell": 20}, "on_each_pair's_order": {"agree": 978, "disagree": 0, "too_close_to_tell": 297}, "mean_difference": 0.0233, "mean_absolute_difference_as_percent_of_the_mean_size": 10.0, "mean_absolute_difference_in_changes_between_members_as_percent_of_their_mean_size": 4.4}, "r²SCAN+rVV10 against HSE06": {"on_each_member's_sign": {"agree": 31, "disagree": 0, "too_close_to_tell": 20}, "on_each_pair's_order": {"agree": 953, "disagree": 0, "too_close_to_tell": 322}, "mean_difference": 0.0376, "mean_absolute_difference_as_percent_of_the_mean_size": 18.5, "mean_absolute_difference_in_changes_between_members_as_percent_of_their_mean_size": 14.9}, "rev-vdW-DF2 against HSE06": {"on_each_member's_sign": {"agree": 28, "disagree": 0, "too_close_to_tell": 23}, "on_each_pair's_order": {"agree": 899, "disagree": 7, "too_close_to_tell": 369}, "mean_difference": 0.0216, "mean_absolute_difference_as_percent_of_the_mean_size": 32.8, "mean_absolute_difference_in_changes_between_members_as_percent_of_their_mean_size": 32.8}}}]}